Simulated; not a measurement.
{"formula": "C17H13NOS2", "space_group": "P-1", "property": "relaxed structure and formation energy", "method": {"name": "r²SCAN+rVV10", "program": "dft", "known_error": "On molecular and organic crystals with hydrogen in our tests, none with a Hubbard U, it put 14 formation energies 0.1 eV per atom below their measured enthalpies, and made volumes 5% too small, on average. Its competing phases and elements may have used any of our builds. Put on one zero, their energies agreed within 0.13 meV per atom in nine of ten, but about one magnetic run in fifty ended in another state."}, "notes": ["The hull is built from a list of measured and predicted phases of these elements, in the same method. Most of those were relaxed by a learned potential and then loosely by DFT, which in a few left the potential's cell as it was.", "The formation energy leaves out zero-point energy, which matters with so much hydrogen.", "The cohesive energy is relative to free atoms, and not to free molecules.", "An organic compound can lie far above the hull and still keep, since its bonds change only over high barriers.", "The groups are judged by their atoms' distances, and leave out bonds to metals.", "A label such as C1 counts that element's sites, in the structure's order.", "The formation energy is relative to graphite, H₂ molecules, O₂ molecules, N₂ molecules and orthorhombic S₈.", "Our list of phases has no other structure of this formula, so none was compared."], "caution": "Some of these results are doubtful; see the notes after them.", "values": {"formation_energy_eV_per_atom": -0.034, "energy_above_hull_meV_per_atom": 191, "cohesive_energy_eV_per_atom": 5.19, "band_gap_eV": 1.9, "gap_is_direct": false, "least_direct_gap_eV": 2.03, "density_g_per_cm3": 1.5, "volume_Å3_per_atom": 10.11, "magnetic_order": "none", "covalent_groups_of_non_metals_per_formula_unit": {"C17H13NOS2": 1}, "dimensions_of_bonding": 0, "is_polar": false, "nearest_neighbours_Å": {"C–H": 1.08, "C–O": 1.22, "C–C": 1.35, "C–N": 1.36, "C–S": 1.65}, "neighbours": {"C1 and C15": "3 C at 1.39 to 1.50 Å", "C2, C5, C6, C7, C10, C11, C12, C13, C14, C16 and C17": "1 H at 1.08 to 1.09 Å and 2 C at 1.35 to 1.44 Å (C–C–C 120 to 129°)", "C3": "1 O at 1.22 Å, 1 N at 1.40 Å and 1 C at 1.47 Å", "C4": "2 H at 1.09 Å (109° apart), 1 N at 1.46 Å and 1 C at 1.50 Å (N–C–C 113°)", "C8": "1 N at 1.36 Å and 2 S at 1.65 and 1.74 Å", "C9": "2 C at 1.35 and 1.47 Å (121° apart) and 1 S at 1.75 Å", "H1, H2, H3, H4, H5, H6, H7, H8, H9, H10, H11, H12 and H13": "1 C at 1.08 to 1.09 Å", "O": "1 C at 1.22 Å", "N": "3 C (1 at 1.36, 1 at 1.40 and 1 at 1.46 Å)", "S1": "1 C at 1.65 Å", "S2": "2 C at 1.74 and 1.75 Å (93° apart)"}, "lowest_mixture_of_other_formulas": [{"formula": "C", "share_of_atoms": 0.449}, {"formula": "CH4", "space_group": "I-43m", "share_of_atoms": 0.257, "formation_energy_eV_per_atom": -0.258, "structure_is_from": "the Materials Project"}, {"formula": "(NH4)2S5", "space_group": "P2_1/c", "share_of_atoms": 0.165, "formation_energy_eV_per_atom": -0.3, "structure_is_from": "the Materials Project"}, {"formula": "H2O", "space_group": "R-3", "share_of_atoms": 0.088, "formation_energy_eV_per_atom": -1.067, "structure_is_from": "the Materials Project"}, {"formula": "(NH4)2S", "space_group": "Fm-3m", "share_of_atoms": 0.04, "formation_energy_eV_per_atom": -0.377, "structure_is_from": "OQMD"}], "energy_above_that_mixture_meV_per_atom": 191}, "structure": {"cell": {"a": 6.054, "b": 10.504, "c": 11.524, "alpha": 83.89, "beta": 77.44, "gamma": 74.29}, "sites": [["C", "2i", -0.0061, 0.3665, 0.1467], ["C", "2i", 0.0664, 0.7426, 0.0137], ["C", "2i", 0.0698, 0.2447, 0.4107], ["C", "2i", 0.0952, 0.5792, 0.7315], ["C", "2i", 0.1411, 0.696, 0.8995], ["C", "2i", 0.1451, 0.2725, 0.9177], ["C", "2i", 0.2049, 0.3826, 0.0772], ["C", "2i", 0.2091, 0.4366, 0.3766], ["C", "2i", 0.2348, 0.217, 0.4927], ["C", "2i", 0.2589, 0.1075, 0.567], ["C", "2i", 0.2802, 0.3355, 0.9633], ["C", "2i", 0.2895, 0.913, 0.2478], ["C", "2i", 0.3449, 0.0068, 0.1596], ["C", "2i", 0.3524, 0.971, 0.7439], ["C", "2i", 0.4023, 0.0688, 0.6562], ["C", "2i", 0.4136, 0.8755, 0.3391], ["C", "2i", 0.4763, 0.9352, 0.8353], ["H", "2i", 0.123, 0.4718, 0.7364], ["H", "2i", 0.1728, 0.7907, 0.0495], ["H", "2i", 0.1496, 0.0426, 0.5602], ["H", "2i", 0.1469, 0.8694, 0.2464], ["H", "2i", 0.2037, 0.2363, 0.8288], ["H", "2i", 0.2593, 0.6039, 0.6904], ["H", "2i", 0.2149, 0.9247, 0.739], ["H", "2i", 0.306, 0.7071, 0.8452], ["H", "2i", 0.2478, 0.0369, 0.0882], ["H", "2i", 0.308, 0.4342, 0.1116], ["H", "2i", 0.3601, 0.8059, 0.4086], ["H", "2i", 0.4431, 0.3498, 0.9089], ["H", "2i", 0.4358, 0.8613, 0.9036], ["O", "2i", 0.0522, 0.8246, 0.6042], ["N", "2i", 0.0662, 0.3683, 0.3501], ["S", "2i", 0.242, 0.5829, 0.3205], ["S", "2i", 0.3661, 0.3477, 0.482]], "relaxed_in": "r²SCAN+rVV10", "before_relaxation": {"source": "a measured one from the Crystallography Open Database", "space_group": "P-1", "cell": {"a": 6.315, "b": 10.817, "c": 11.454, "alpha": 84.12, "beta": 77.6, "gamma": 76.18}, "sites": [["C", "2i", 0.0019, 0.3671, 0.146], ["C", "2i", 0.0563, 0.7436, 0.0112], ["C", "2i", 0.0659, 0.2521, 0.4107], ["C", "2i", 0.082, 0.5778, 0.7331], ["C", "2i", 0.1276, 0.695, 0.8991], ["C", "2i", 0.1443, 0.2685, 0.9218], ["C", "2i", 0.2039, 0.3801, 0.0771], ["C", "2i", 0.2109, 0.4366, 0.3773], ["C", "2i", 0.2282, 0.2226, 0.4912], ["C", "2i", 0.2515, 0.1155, 0.5617], ["C", "2i", 0.2752, 0.3298, 0.9649], ["C", "2i", 0.3026, 0.9145, 0.2581], ["C", "2i", 0.3499, 0.0105, 0.1755], ["C", "2i", 0.3525, 0.9743, 0.7317], ["C", "2i", 0.3954, 0.0734, 0.6488], ["C", "2i", 0.428, 0.8728, 0.3455], ["C", "2i", 0.4783, 0.9342, 0.8187], ["H", "2i", 0.1013, 0.4859, 0.7425], ["H", "2i", 0.1455, 0.7848, 0.0409], ["H", "2i", 0.1636, 0.0602, 0.554], ["H", "2i", 0.1854, 0.8774, 0.2552], ["H", "2i", 0.1925, 0.2351, 0.8466], ["H", "2i", 0.2263, 0.5964, 0.6993], ["H", "2i", 0.2383, 0.935, 0.7282], ["H", "2i", 0.2644, 0.7041, 0.8536], ["H", "2i", 0.2664, 0.0378, 0.1162], ["H", "2i", 0.2924, 0.4226, 0.1058], ["H", "2i", 0.3939, 0.808, 0.4011], ["H", "2i", 0.4123, 0.3378, 0.919], ["H", "2i", 0.4466, 0.8688, 0.8742], ["O", "2i", 0.0562, 0.8133, 0.603], ["N", "2i", 0.0694, 0.3714, 0.3504], ["S", "2i", 0.2475, 0.578, 0.3237], ["S", "2i", 0.361, 0.3493, 0.4809]]}}, "measured": ["Measured at an unlisted temperature: a = 6.315 Å, b = 10.817 Å, c = 11.454 Å, α = 84.12°, β = 77.60° and γ = 76.18° (Shahwar et al., Acta Crystallographica E, 2011; COD 2231210). The relaxed volume is 7.2% smaller. In the measured cell, the relaxed fractional coordinates put every atom but H within 0.21 Å of its measured place, and every H within 0.37 Å. A measured place of H is often rough, above all where it was found with X-rays, which hardly see H and put it too near the atom that it is bonded to."], "notes_on_the_results": {"notes": ["DFT reaches this structure both by itself and after a learned potential has taken the relaxation's first steps. No distortion of lower symmetry was looked for, except any that an order of spins or orbitals brings, so the crystal may be unstable against one.", "Its volume ends 7% smaller than in the measured structure from which it began. The calculation leaves out thermal and zero-point expansion.", "The strongest bonds, judged by their lengths, form separate C₁₇H₁₃ONS₂ groups, and the shortest contact between those is H–H at 2.20 Å. Between atoms other than H it is C–C at 3.30 Å.", "No moments survive from a start with parallel spins.", "The band gap is indirect, from the zone-boundary point k = (0, 0.5, 0.5) to Γ. The least direct gap lies at a point near k = (0.05, 0.25, −0.45). Here k is in the reciprocal axes of the conventional cell.", "In our tests on crystals of molecules, so narrow a gap in r²SCAN+rVV10 was typically 25 to 40% narrower than HSE06's, which may itself be too narrow."]}, "run_times": {"relaxation_and_ground_state": ["The learned potential PET-MAD, first guess at the structure, which DFT may not use (68 atoms): 42 s on 4 vCPUs (AMD EPYC).", "r²SCAN+rVV10 single point, 2 runs (68 atoms, 16 k-points, spin-polarised): 34 to 43 s each on 16 vCPUs (Intel Xeon).", "r²SCAN+rVV10 relaxation, 4 runs (68 atoms): from 13 s (16 k-points, 2 steps) to 60 s (16 k-points, 13 steps) on 16 vCPUs (Intel Xeon), summing to 2.6 min.", "r²SCAN+rVV10 single point with band energies, 3 runs (68 atoms, 16 k-points): from 22 s (bands at 15 k-points) to 39 s (bands at 85 k-points) on 16 vCPUs (Intel Xeon), summing to 93 s.", "Together these used 91 vCPU-minutes."]}}